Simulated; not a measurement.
{"formula": "Ni2MnSi", "space_group": "I-4m2", "property": "relaxed structure and formation energy", "method": {"name": "r²SCAN", "program": "dft", "known_error": "On magnetic metals in our tests, it missed measured formation enthalpies by 0.08 eV per atom and volumes by 2% on average. Its competing phases and elements may have used any of our builds. Put on one zero, their energies agreed within 0.13 meV per atom in nine of ten, but about one magnetic run in fifty ended in another state."}, "notes": ["A learned potential took the relaxation's first steps, and DFT finished it. No distortion of lower symmetry was looked for, except any that an order of spins or orbitals brings, so the crystal may be unstable against one.", "The hull is built from a list of measured and predicted phases of these elements, in the same method. Most of those were relaxed by a learned potential and then loosely by DFT, which in a few left the potential's cell as it was.", "In our tests the cohesive energies of 22 transition metals missed by 0.4 eV per atom on average, and a compound carries its elements' errors in proportion.", "The states at the Fermi level are averaged over about 0.1 eV.", "A label such as Ni1 counts that element's sites, in the structure's order.", "r²SCAN can give a metal moments that are too large, or that the real one lacks, and can choose the wrong order."], "caution": "Some of these results are doubtful; see the notes after them.", "values": {"formation_energy_eV_per_atom": -0.379, "energy_above_hull_meV_per_atom": 132, "cohesive_energy_eV_per_atom": 4.68, "band_gap_eV": 0.0, "states_at_fermi_level_per_eV_per_atom": 0.44, "unenhanced_sommerfeld_coefficient_mJ_per_K2_per_mol_of_atoms": 1.05, "density_g_per_cm3": 7.35, "volume_Å3_per_atom": 11.32, "magnetic_order": "antiferromagnetic", "kind_of_order_is_decided_in_this_method": true, "net_moment_μB_per_formula_unit": 0.0, "dimensions_of_bonding": 3, "is_polar": false, "nearest_neighbours_Å": {"Ni–Mn": 2.5, "Ni–Si": 2.5}, "neighbours": {"Ni1": "4 Mn at 2.50 Å, 4 Ni at 2.53 Å and 4 Si at 2.53 Å [cuboctahedron]", "Ni2": "4 Si at 2.50 Å, 4 Ni at 2.53 Å and 4 Mn at 2.53 Å [cuboctahedron]", "Mn": "8 Ni (4 at 2.50 and 4 at 2.53 Å) and 4 Si at 2.53 Å [cuboctahedron]", "Si": "8 Ni (4 at 2.50 and 4 at 2.53 Å) and 4 Mn at 2.53 Å [cuboctahedron]"}, "shortest_distances_of_other_pairs_Å": {"Mn–Mn": 3.54, "Si–Si": 3.54}, "lowest_mixture_of_other_formulas": [{"formula": "Mn6Ni16Si7", "space_group": "Fm-3m", "share_of_atoms": 0.763, "formation_energy_eV_per_atom": -0.518, "structure_is_from": "the Materials Project"}, {"formula": "MnNiSi", "space_group": "Pnma", "share_of_atoms": 0.158, "formation_energy_eV_per_atom": -0.529, "structure_is_from": "the Materials Project"}, {"formula": "Mn3Ni2Si", "space_group": "Fd-3m", "share_of_atoms": 0.079, "formation_energy_eV_per_atom": -0.409, "structure_is_from": "the Materials Project"}], "energy_above_that_mixture_meV_per_atom": 132}, "structure": {"cell": {"a": 3.536, "c": 7.243}, "sites": [["Ni", "2a", 0, 0, 0], ["Ni", "2c", 0, 0.5, 0.25], ["Mn", "2b", 0, 0, 0.5], ["Si", "2d", 0, 0.5, 0.75]], "relaxed_in": "r²SCAN", "before_relaxation": {"source": "a calculated one from the Alexandria database", "space_group": "I-4m2", "cell": {"a": 3.618, "c": 6.91}, "sites": [["Ni", "2a", 0, 0, 0], ["Ni", "2c", 0, 0.5, 0.25], ["Mn", "2b", 0, 0, 0.5], ["Si", "2d", 0, 0.5, 0.75]]}}, "notes_on_the_results": {"notes": ["The formation energy is relative to ferromagnetic fcc Ni, antiferromagnetic δ-Mn (lower in r²SCAN than its usual form) and diamond Si.", "Another structure of this formula, one from the Materials Project in space group Fm-3m, lies 58 meV per atom below the crystal. That structure has a formation energy of −0.437 eV per atom and 11.4 Å³ per atom, and is listed with 4 atoms in its primitive cell. On its own mesh of k-points, that structure's gap is zero in r²SCAN.", "In its magnetic order, a distortion strains the crystal by up to 1.8% and shifts atoms by up to 0.05 Å, which is averaged out in the structure that is given."]}, "run_times": {"relaxation_and_ground_state": ["The learned potential PET-OMat, first guess at the structure, which DFT may not use (4 atoms): 8 s on 4 vCPUs (AMD EPYC).", "r²SCAN single point, 7 runs (spin-polarised): from 4 s (4 atoms, 200 k-points) to 14 s (16 atoms, 243 k-points, light settings) on 4 vCPUs (AMD EPYC), summing to 55 s.", "r²SCAN single point, 7 runs (spin-polarised): from 7 s (8 atoms, 512 k-points, light settings) to 25 s (16 atoms, 1,200 k-points) on 16 vCPUs (AMD EPYC), summing to 88 s.", "r²SCAN relaxation (4 atoms, 864 k-points, spin-polarised, 6 steps): 11 s on 4 vCPUs (AMD EPYC).", "r²SCAN relaxation, 3 runs (spin-polarised): from 11 s (8 atoms, 480 k-points, 7 steps) to 14 s (16 atoms, 224 k-points, 6 steps) on 16 vCPUs (AMD EPYC), summing to 37 s.", "r²SCAN single point with band energies (16 atoms, 1,200 k-points, bands at 238 k-points, spin-polarised): 48 s on 16 vCPUs (AMD EPYC).", "Together these used 51 vCPU-minutes."]}}